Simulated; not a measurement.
{"formula": "Y3Co2In3", "space_group": "C2/m", "property": "altermagnetism and spin splitting", "method": {"name": "r²SCAN", "program": "dft", "known_error": "Its classing of a given order agreed with a second analysis for all 137 antiferromagnets in our tests, so it is as sure as the calculated order and structure."}, "notes": ["These values belong to the calculated collinear order, which may well not be the real one, and another order would have others.", "The remaining notes are on the crystal's structure and ground state.", "r²SCAN puts the magnetic metals Cr, Fe and Co too low in energy beside many of their compounds, so one that has been made can seem unstable, most of all where that element is among its competing phases.", "r²SCAN can give a metal moments that are too large, or that the real one lacks, and can choose the wrong order."], "caution": "The crystal's structure or ground state is in some doubt; see the notes after the results.", "values": {"is_altermagnet": false, "largest_spin_moment_within_a_sphere_μB": 1.57}, "structure": {"cell": {"a": 17.476, "b": 4.154, "c": 5.076, "beta": 98.75}, "sites": [["Y", "2a", 0, 0, 0], ["Y", "4i", 0.162, 0, 0.5717], ["Co", "4i", 0.2298, 0, 0.0808], ["In", "2d", 0, 0.5, 0.5], ["In", "4i", 0.3655, 0, 0.9283]], "relaxed_in": "r²SCAN", "starting_structure": "a calculated one from the Alexandria database"}, "ground_state": {"method": "r²SCAN", "program": "dft", "energy_above_hull_meV_per_atom": 92, "magnetic_order": "antiferromagnetic", "kind_of_order_is_decided_in_this_method": false}, "notes_on_the_results": {"notes": ["In the calculated order, spins are parallel out to 4.15 Å, and opposed in all of the Co–Co pairs at 4.69 Å and in all at 5.08 Å. The real crystal's pattern can be another.", "It isn't an altermagnet, since a translation takes one spin's atoms to the other's, which makes the two spins' bands the same at every k-point. None of the orders that were searched is one.", "The remaining notes are on the crystal's structure and ground state.", "The magnetic order is undecided, since the lowest states are too close to rank with confidence."]}}